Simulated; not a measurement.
{"formula": "LaNiO3", "space_group": "R-3c", "property": "orbital make-up of the electronic states", "method": {"name": "r²SCAN+U (U = 2.4 eV on Ni), with Löwdin's projections of the states", "program": "our DFT code", "known_error": "In our tests on eleven compounds of Cr to Ni, VASP's U, which acts on other orbitals than our DFT code's, gave the d states 1 to 9 points more of the valence edge, in one made the lowest empty state another band's, and moved the d states' centre up by up to 0.4 eV and the anion's p down by up to 0.6 in the five where those were compared, while another choice of orbitals often changes a share by 10 to 60% of itself."}, "notes": ["Our DFT code projects the states on free atoms' orbitals, made orthogonal by Löwdin's method, and our own script averages over energy, so counts and shares are approximate.", "A shell's centre is the mean energy of the middle 80% of its filled states, over all its element's atoms, and its marks are the means around their 10% and 90% points. Its count includes its share of the bonds, so a formally empty shell has one too.", "What a shell has below the lowest energy that is counted, as in the 2s bands of N, O and F, is left out, so its count can be short.", "Energies are from the Fermi level, and states are counted down to −12 eV. A shell may have gaps between its marks, so its centre is a mean and needn't be a level. Weight in a distant band can pull a mark far out, and the centre too.", "The U lowers the filled states of the shell that it acts on and raises the empty ones, so these figures depend on its size.", "Densities of states are of both spins, and are converged to about 5%, except beside narrow peaks and in dips. Those at the Fermi level are averaged over about 0.1 eV, so beside a steep edge they take in its tail.", "The rest of the states lies in shells that aren't named, such as most elements' outer s, or in no orbital, as between the atoms. Most metals' empty p shells aren't projected on, so their neighbours' counts and shares take in part of that weight.", "The d shell of La is wide enough to take in part of the neighbours' states, so its weight in the filled states and at the Fermi level can be too high.", "The f shell of La is empty in the free atom, so its count is mixed in from other states, and its weight in the filled states and at the Fermi level depends much on the projection.", "The remaining notes are on the crystal's structure and ground state.", "r²SCAN+U can choose the wrong magnetic order, or give one to a crystal that really has none."], "caution": "The crystal's structure or ground state is in some doubt; see the notes after the results.", "values": {"filled_shells": {"La 5d": {"electrons_per_atom": 1.1, "centre_eV": -3.2, "lower_mark_eV": -5.5, "upper_mark_eV": -1.4}, "La 4f": {"electrons_per_atom": 0.2, "centre_eV": -2.34, "lower_mark_eV": -4.9, "upper_mark_eV": -1.2}, "Ni 3d": {"electrons_per_atom": 8.0, "centre_eV": -3.81, "lower_mark_eV": -5.8, "upper_mark_eV": -1.4}, "O 2p": {"electrons_per_atom": 4.9, "centre_eV": -2.88, "lower_mark_eV": -5.6, "upper_mark_eV": -1.1}}, "states_at_the_fermi_level_per_eV_per_atom": 0.13, "mean_states_per_eV_per_atom_in_ranges_from_the_fermi_level": {"−1.5 to 0 eV": 0.62, "−0.3 to 0 eV": 0.12, "0 to 0.3 eV": 0.13, "0 to 1.5 eV": 0.11}, "shares_at_the_fermi_level_percent": {"O 2p": 67, "Ni 3d": 27, "La 5d": 1, "La 4f": 1, "the rest": 5}, "states_at_the_fermi_level_per_eV_per_atom_of_its_element": {"La 5d": 0.007, "La 4f": 0.004, "Ni 3d": 0.18, "O 2p": 0.15}}, "structure": {"cell": {"a": 5.484, "c": 13.115}, "sites": [["La", "6a", 0, 0, 0.25], ["Ni", "6b", 0, 0, 0], ["O", "18e", 0.446, 0, 0.25]], "relaxed_in": "r²SCAN+U (U = 2.4 eV on Ni)", "starting_structure": "a measured one from the Crystallography Open Database"}, "ground_state": {"method": "r²SCAN+U", "program": "our DFT code", "energy_above_hull_meV_per_atom": 0, "magnetic_order": "ferromagnetic"}, "notes_on_the_results": {"notes": ["Within 1.5 eV of the Fermi level the density of states, per eV and atom and averaged over about 0.1 eV, is highest (1.73) at the lower end of that range. Within 1.5 eV of the Fermi level it is lowest (0.094) at +0.75 eV.", "The remaining notes are on the crystal's structure and ground state.", "The Ni ions lie on a symmetry axis and, by a rough count from the net moment, may have their d level partly filled, and no run started from a Jahn–Teller distortion that alternates from ion to ion. So r²SCAN+U could have missed a gap that needs such a distortion, or an order of the orbitals or charges.", "The electrons with a U may settle in several states, and this is the lowest that a search found in this cell.", "The crystal comes out as a metal with its U, which suits insulators: a U favours moments, and an order of charges or orbitals that would open a gap can be missed."]}, "run_times": {"this_property": ["Our DFT code, r²SCAN+U single point with density of states (10 atoms, 8×8×8 k-mesh, 15×15×15 k-mesh for the density of states, spin-polarised): 20 s on 16 vCPUs (AMD EPYC)."]}}